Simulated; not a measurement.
{"formula": "Nb3Te4", "space_group": "P6_3/m", "property": "band gap", "method": {"name": "HSE06, without phonons or spin–orbit coupling, but for the values that name the coupling", "program": "dft", "known_error": "In our tests HSE06 closed several narrow gaps, of up to 0.3 eV, and an optical one of 0.75 eV. A zero can also be false where the real crystal has a lower symmetry."}, "notes": ["The calculation keeps the crystal's symmetry, so it could miss a gap that needs orbitals or charges to order, or atoms to pair."], "caution": "The crystal's structure or ground state is in some doubt; see the notes after the results.", "values": {"band_gap_eV": 0.0, "band_gap_with_spin_orbit_eV": 0.0}, "measured": ["Measured: band gap 0 eV (Nb3Te4 type, a metal, no gap)."], "structure": {"cell": {"a": 10.732, "c": 3.65}, "sites": [["Nb", "6h", 0.4889, 0.1019, 0.25], ["Te", "2c", "1/3", "2/3", 0.25], ["Te", "6h", 0.3368, 0.2723, 0.25]], "relaxed_in": "r²SCAN+rVV10", "starting_structure": "a measured one from the Crystallography Open Database"}, "ground_state": {"method": "r²SCAN+rVV10", "program": "dft", "energy_above_hull_meV_per_atom": 0, "band_gap_eV": 0.0, "band_gap_with_spin_orbit_eV": 0.0, "magnetic_order": "none"}, "notes_on_the_results": {"notes": ["When HSE06 is made self-consistent with spin–orbit coupling, there is still no gap.", "The remaining notes are on the crystal's structure and ground state.", "Learned potentials relaxed some other structures of this formula and put them higher, and DFT didn't calculate them, so one may still be lower."]}, "run_times": {"this_property": ["HSE06 single point with band energies (14 atoms, 72 k-points, bands at 3 k-points): 3.3 min on 16 vCPUs (Intel Xeon).", "HSE06 single point (14 atoms, 72 k-points): 2.6 min on 16 vCPUs (Intel Xeon).", "r²SCAN+SOC single point with band energies (14 atoms, 81 k-points, with a search for the band edges): 14 min on 16 vCPUs (AMD EPYC).", "HSE06+SOC single point with band energies (14 atoms, 72 k-points, bands at 1 k-point): 17 min on 16 vCPUs (AMD EPYC).", "r²SCAN single point (14 atoms, 63 k-points): 16 s on 4 vCPUs (Intel Xeon).", "r²SCAN single point (14 atoms, 350 k-points): 15 s on 16 vCPUs (Intel Xeon).", "r²SCAN single point with band energies (14 atoms, 176 k-points, bands at 80 k-points): 22 s on 16 vCPUs (AMD EPYC).", "Together these used 10 vCPU-hours."]}}